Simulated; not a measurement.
{"formula": "CaAs2O6", "space_group": "P6_3/mcm", "property": "lattice thermal conductivity", "of": {"temperature_K": 300}, "method": {"name": "the phonons' Boltzmann equation with three-phonon, four-phonon and isotope scattering, and wave-like tunnelling between branches, on forces from r²SCAN", "program": "The DFT code, phono3py 4.13 and FourPhonon 1.3, with our own scripts for the force constants", "known_error": "In our test of r²SCAN near 300 K on 44 crystals that are bonded in three dimensions, it lay typically 13% above single crystals' measured values and 50% above polycrystals', and one in ten was off by a factor of 2."}, "notes": ["The conductivity is a mean over directions, for the perfect lattice as it is at 0 K, whether or not that survives to this temperature.", "The force constants were fitted to the forces in 52 randomly displaced supercells, with Born charges found by perturbation theory with r²SCAN.", "The strongest bonds set the cubic forces' share, which says little of a loosely held atom.", "The carriers' medians are weighted by the heat that each mode carries, and that of the free path needn't be the product of the other two. These medians follow whichever modes still carry the heat, so more scattering can raise them.", "The carriers' speed along a direction is only its part that way, and the figures that name no direction are of the mean.", "Branches are counted from the lowest at each wavevector.", "The phonons' mesh has 405 wavevectors, and a listed mode's share of the heat is that of all its equivalent wavevectors together. The modes nearest Γ also stand for the longer waves that the mesh misses, so their shares, and those of the lowest frequencies, depend on the mesh.", "Tunnelling between branches is in the conductivity, and is left out of the shares of the heat and of the medians.", "The crystal is taken as perfectly ordered, and any mixing of its elements on one kind of site, as in a solid solution, would usually lower the conductivity, and greatly if their masses differ widely.", "Wavevectors q are in the reciprocal axes of the conventional cell.", "The remaining notes are on the crystal's structure and ground state.", "The gap in r²SCAN is typically 20 to 30% too narrow, by our tests."], "values": {"conductivity_W_per_m_K": 19, "conductivity_by_axis_W_per_m_K": {"a": 24, "b": 24, "c": 8.3}, "isotopically_pure_conductivity_W_per_m_K": 19, "conductivity_in_100_nm_grains_W_per_m_K": 11, "conductivity_by_axis_within_one_100_nm_grain_W_per_m_K": {"a": 14, "b": 14, "c": 5.2}, "frequency_below_which_heat_is_carried_in_100_nm_grains_cm-1": {"50%": 123, "90%": 365}, "percent_of_heat_by_the_lowest_three_branches_in_100_nm_grains": 40, "lattice_thermal_diffusivity_mm2_per_s": 7.6, "isochoric_heat_capacity_MJ_per_m3_K": 2.47, "heat_carriers": {"median_free_path_nm": 54, "median_speed_km_per_s": 4.0, "median_lifetime_ps": 14, "percent_of_heat_capacity_that_carries_half_the_heat": 1.4}, "heat_carriers_along_the_best_direction": {"median_speed_km_per_s": 3.3, "median_lifetime_ps": 14, "percent_of_heat_capacity_that_carries_half_the_heat": 0.82}, "heat_carriers_along_the_worst_direction": {"median_speed_km_per_s": 2.6, "median_lifetime_ps": 15, "percent_of_heat_capacity_that_carries_half_the_heat": 0.56}, "frequency_below_which_heat_is_carried_cm-1": {"50%": 96, "90%": 268}, "percent_of_heat_by_frequency_cm-1": {"0 to 50": 16, "50 to 100": 37, "100 to 150": 27, "150 to 200": 5, "200 to 250": 3, "250 to 300": 3, "300 to 350": 2, "350 to 400": 3, "over 400": 4}, "percent_of_heat_by_branch": {"1": 12, "2": 24, "3": 16, "4": 12, "5": 14, "6": 5, "7 to 54": 17}, "modes_that_carry_the_most_heat": [{"branch": 3, "at": "q = (1/9, 0, 0)", "equivalent_wavevectors": 6, "frequency_cm-1": 73, "speed_km_per_s": 8.1, "lifetime_ps": 45, "percent_of_heat": 9.3}, {"branch": 2, "at": "q = (1/9, 0, 0)", "equivalent_wavevectors": 6, "frequency_cm-1": 39, "speed_km_per_s": 4.2, "lifetime_ps": 120, "percent_of_heat": 7.0}, {"branch": 4, "at": "q = (1/9, 0, 1/5)", "equivalent_wavevectors": 12, "frequency_cm-1": 77, "speed_km_per_s": 7.5, "lifetime_ps": 21, "percent_of_heat": 5.8}, {"branch": 2, "at": "q = (1/9, 0, 1/5)", "equivalent_wavevectors": 12, "frequency_cm-1": 43, "speed_km_per_s": 4.0, "lifetime_ps": 40, "percent_of_heat": 3.2}, {"branch": 1, "at": "q = (1/9, 0, 1/5)", "equivalent_wavevectors": 12, "frequency_cm-1": 43, "speed_km_per_s": 4.2, "lifetime_ps": 32, "percent_of_heat": 2.9}, {"branch": 5, "at": "q = (1/9, 1/9, 1/5)", "equivalent_wavevectors": 12, "frequency_cm-1": 124, "speed_km_per_s": 6.7, "lifetime_ps": 16, "percent_of_heat": 2.8}, {"branch": 5, "at": "q = (1/9, 1/9, 0)", "equivalent_wavevectors": 6, "frequency_cm-1": 123, "speed_km_per_s": 7.1, "lifetime_ps": 19, "percent_of_heat": 2.0}, {"branch": 5, "at": "q = (2/9, 0, 1/5)", "equivalent_wavevectors": 12, "frequency_cm-1": 142, "speed_km_per_s": 6.8, "lifetime_ps": 11, "percent_of_heat": 1.8}], "heat_capacity_weighted_anharmonic_linewidth_percent_of_frequency": 0.83, "cubic_forces_at_classical_thermal_displacements_percent_of_harmonic": 11, "four_phonon_percent_of_heat_carrying_phonons_scattering": 3, "tunnelling_percent_of_conductivity": 3}, "structure": {"cell": {"a": 4.831, "c": 10.293}, "sites": [["Ca", "2a", 0, 0, 0.25], ["As", "4d", "1/3", "2/3", 0], ["O", "12k", 0.3762, 0, 0.1]], "relaxed_in": "r²SCAN", "starting_structure": "a guess, made by putting other elements into another crystal's structure, and relaxing or resizing it with learned potentials"}, "ground_state": {"method": "r²SCAN", "program": "dft", "energy_above_hull_meV_per_atom": 6, "magnetic_order": "none"}, "notes_on_the_results": {"notes": ["The conductivity would be 3% higher without four-phonon scattering, and unchanged in the relaxation-time approximation.", "Our own correction for the longest sound waves, which phono3py's mesh samples poorly, gives 14% of the conductivity.", "The grains' walls are taken to scatter every phonon. The conductivity in grains includes 0.47 W/(m K) of tunnelling, which was calculated again with the walls' scattering added to the modes' widths. The values by axis within one grain include tunnelling.", "By the fitted force constants, the lowest optical mode at Γ is 66 cm⁻¹, moving the atoms mostly perpendicular to c, with 60% of its kinetic energy on As and 40% on O; and the lowest mode of the waves that double the cell, at A, is 45 cm⁻¹, moving the atoms mostly perpendicular to c, with 55% of its kinetic energy on As and 36% on O. A mode can be low because its atoms are heavy, so these shares needn't show which atom is held most loosely.", "A separate calculation of its harmonic spectrum, by frozen waves, found no imaginary mode at its own wavevectors.", "The remaining notes are on the crystal's structure and ground state.", "The crystal lies 6 meV per atom above another structure of this formula, one from the Materials Project in space group P-31m."]}, "run_times": {"this_property": ["Drawing of randomly displaced supercells: 1 s on 4 vCPUs (AMD EPYC).", "r²SCAN single point, 46 runs: from 8 s (72 atoms, 6 k-points) to 29 s (90 atoms, 6 k-points) on 16 vCPUs (Intel Xeon), summing to 12 min.", "r²SCAN single point, 10 runs (54 atoms): from 20 s to 39 s (both of those: 6 k-points) on 4 vCPUs (Intel Xeon), summing to 4.3 min.", "r²SCAN DFPT permittivity and Born charges with their ground state (18 atoms, 75 k-points, further k-points of its own for the field's response): 18 s on 16 vCPUs (Intel Xeon).", "phono3py and FourPhonon, phonon Boltzmann transport with three-phonon scattering and randomly sampled four-phonon processes, after a fit of force constants to given forces (18 atoms, 405 three-phonon q-points): 2.4 min on 16 vCPUs (AMD EPYC).", "Together these used 4.2 vCPU-hours."]}}